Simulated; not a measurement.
{"formula": "C32H22Cd2N6O14", "space_group": "P-1", "property": "electric field gradients and quadrupole couplings", "method": {"name": "r²SCAN+rVV10", "program": "dft", "known_error": "In our tests on 74 crystals, 83 quadrupole couplings of various elements lay typically 10% from the measured ones, and within 25% four times in five, though small ones can be far off."}, "notes": ["The gradients are for atoms at rest. Vzz is the tensor's principal value of largest size. A coupling is the size of eQVzz/h, for the isotope's tabulated quadrupole moment Q (Stone, IAEA, INDC(NDS)-0833, 2021). A site's number counts its element's sites in the structure's order.", "Our tests had no ²H, and no ¹⁴N in a molecule. Where water or a CH₃, NH₃ or NH₄ group turns, a measured coupling is an average, and can be far smaller.", "The remaining notes are on the crystal's structure and ground state.", "The gap in r²SCAN+rVV10 is typically 20 to 30% too narrow, by our tests."], "caution": "Some of these results are doubtful; see the notes after them.", "structure": {"cell": {"a": 8.391, "b": 10.138, "c": 10.331, "alpha": 108.31, "beta": 95.06, "gamma": 102.06}, "sites": [["Cd", "2i", 0.0283, 0.0919, 0.3726], ["C", "2i", 0.0467, 0.8085, 0.2785], ["C", "2i", 0.0663, 0.5623, 0.2795], ["C", "2i", 0.0849, 0.317, 0.2814], ["C", "2i", 0.0932, 0.6692, 0.2198], ["C", "2i", 0.1142, 0.4352, 0.2213], ["C", "2i", 0.1699, 0.6501, 0.1033], ["C", "2i", 0.1945, 0.4173, 0.1073], ["C", "2i", 0.2224, 0.526, 0.0513], ["C", "2i", 0.328, 0.0561, 0.8219], ["C", "2i", 0.3316, 0.8751, 0.6219], ["C", "2i", 0.3796, 0.5698, 0.5663], ["C", "2i", 0.4267, 0.4456, 0.5993], ["C", "2i", 0.4197, 0.2117, 0.4347], ["C", "2i", 0.4221, 0.02, 0.2092], ["C", "2i", 0.4918, 0.0689, 0.8709], ["C", "2i", 0.4952, 0.8801, 0.6637], ["O", "2i", 0.0243, 0.849, 0.4027], ["O", "2i", 0.0136, 0.3324, 0.3855], ["O", "2i", 0.0387, 0.8821, 0.2015], ["O", "2i", 0.1355, 0.2072, 0.2242], ["O", "2i", 0.2977, 0.153, 0.475], ["O", "2i", 0.3344, 0.6056, 0.8848], ["O", "2i", 0.3554, 0.3976, 0.8887], ["N", "2i", 0.2502, 0.9611, 0.6992], ["N", "2i", 0.31, 0.5084, 0.9333], ["N", "2i", 0.4856, 0.3539, 0.4839], ["H", "2i", 0.0087, 0.5771, 0.3715], ["H", "2i", 0.1871, 0.7315, 0.0554], ["H", "2i", 0.2336, 0.3199, 0.0644], ["H", "2i", 0.2549, 0.1221, 0.8808], ["H", "2i", 0.2625, 0.8, 0.5234], ["H", "2i", 0.2679, 0.5301, 0.4885], ["H", "2i", 0.3209, 0.3808, 0.6235], ["H", "2i", 0.2941, 0.0136, 0.1746], ["H", "2i", 0.3531, 0.6417, 0.66], ["H", "2i", 0.4503, 0.8526, 0.029], ["H", "2i", 0.4748, 0.5127, 0.3108]], "relaxed_in": "r²SCAN+rVV10", "starting_structure": "a measured one from the Crystallography Open Database"}, "values": {"sites": {"Cd": {"Vzz_1e21_V_per_m2": -4.57, "asymmetry": 0.73}, "C1": {"Vzz_1e21_V_per_m2": 3.54, "asymmetry": 0.29}, "C2": {"Vzz_1e21_V_per_m2": 4.17, "asymmetry": 0.16}, "C3": {"Vzz_1e21_V_per_m2": 3.54, "asymmetry": 0.14}, "C4": {"Vzz_1e21_V_per_m2": 2.51, "asymmetry": 0.3}, "C5": {"Vzz_1e21_V_per_m2": 2.67, "asymmetry": 0.22}, "C6": {"Vzz_1e21_V_per_m2": 3.76, "asymmetry": 0.2}, "C7": {"Vzz_1e21_V_per_m2": 3.85, "asymmetry": 0.23}, "C8": {"Vzz_1e21_V_per_m2": -3.05, "asymmetry": 0.69}, "C9": {"Vzz_1e21_V_per_m2": 3.29, "asymmetry": 0.77}, "C10": {"Vzz_1e21_V_per_m2": 3.02, "asymmetry": 0.7}, "C11": {"Vzz_1e21_V_per_m2": 3.32, "asymmetry": 0.39}, "C12": {"Vzz_1e21_V_per_m2": 3.15, "asymmetry": 0.46}, "C13": {"Vzz_1e21_V_per_m2": 3.13, "asymmetry": 0.45}, "C14": {"Vzz_1e21_V_per_m2": 4.09, "asymmetry": 0.17}, "C15": {"Vzz_1e21_V_per_m2": 3.05, "asymmetry": 0.0}, "C16": {"Vzz_1e21_V_per_m2": 2.22, "asymmetry": 0.55}, "O1": {"Vzz_1e21_V_per_m2": -12.1, "asymmetry": 0.84, "isotope": "17O", "quadrupole_coupling_size_MHz": 7.5, "highest_NQR_line_MHz": 2.03}, "O2": {"Vzz_1e21_V_per_m2": -11.6, "asymmetry": 0.58, "isotope": "17O", "quadrupole_coupling_size_MHz": 7.17, "highest_NQR_line_MHz": 2.03}, "O3": {"Vzz_1e21_V_per_m2": -11.3, "asymmetry": 0.59, "isotope": "17O", "quadrupole_coupling_size_MHz": 6.98, "highest_NQR_line_MHz": 1.98}, "O4": {"Vzz_1e21_V_per_m2": -11.1, "asymmetry": 0.65, "isotope": "17O", "quadrupole_coupling_size_MHz": 6.85, "highest_NQR_line_MHz": 1.92}, "O5": {"Vzz_1e21_V_per_m2": -14.9, "asymmetry": 0.5, "isotope": "17O", "quadrupole_coupling_size_MHz": 9.23, "highest_NQR_line_MHz": 2.65}, "O6": {"Vzz_1e21_V_per_m2": -22.2, "asymmetry": 0.66, "isotope": "17O", "quadrupole_coupling_size_MHz": 13.8, "highest_NQR_line_MHz": 3.85}, "O7": {"Vzz_1e21_V_per_m2": -22.5, "asymmetry": 0.63, "isotope": "17O", "quadrupole_coupling_size_MHz": 13.9, "highest_NQR_line_MHz": 3.91}, "N1": {"Vzz_1e21_V_per_m2": -7.29, "asymmetry": 0.22, "Vzz_axis": "at 59° to its shortest bond (to C)", "isotope": "14N", "quadrupole_coupling_size_MHz": 3.6, "highest_NQR_line_MHz": 2.9}, "N2": {"Vzz_1e21_V_per_m2": -2.54, "asymmetry": 0.03, "Vzz_axis": "at 61° to its shortest bond (to O)", "isotope": "14N", "quadrupole_coupling_size_MHz": 1.25, "highest_NQR_line_MHz": 0.952}, "N3": {"Vzz_1e21_V_per_m2": -7.64, "asymmetry": 0.04, "Vzz_axis": "at 90° to its shortest bond (to C)", "isotope": "14N", "quadrupole_coupling_size_MHz": 3.78, "highest_NQR_line_MHz": 2.87}, "H1": {"Vzz_1e21_V_per_m2": 2.69, "asymmetry": 0.01, "isotope": "2H", "quadrupole_coupling_size_MHz": 0.186, "highest_NQR_line_MHz": 0.14}, "H2": {"Vzz_1e21_V_per_m2": 2.89, "asymmetry": 0.02, "isotope": "2H", "quadrupole_coupling_size_MHz": 0.2, "highest_NQR_line_MHz": 0.151}, "H3": {"Vzz_1e21_V_per_m2": 2.89, "asymmetry": 0.01, "isotope": "2H", "quadrupole_coupling_size_MHz": 0.2, "highest_NQR_line_MHz": 0.151}, "H4": {"Vzz_1e21_V_per_m2": 2.79, "asymmetry": 0.07, "isotope": "2H", "quadrupole_coupling_size_MHz": 0.193, "highest_NQR_line_MHz": 0.148}, "H5": {"Vzz_1e21_V_per_m2": 2.77, "asymmetry": 0.08, "isotope": "2H", "quadrupole_coupling_size_MHz": 0.191, "highest_NQR_line_MHz": 0.148}, "H6": {"Vzz_1e21_V_per_m2": 2.67, "asymmetry": 0.05, "isotope": "2H", "quadrupole_coupling_size_MHz": 0.184, "highest_NQR_line_MHz": 0.141}, "H7": {"Vzz_1e21_V_per_m2": 2.71, "asymmetry": 0.05, "isotope": "2H", "quadrupole_coupling_size_MHz": 0.188, "highest_NQR_line_MHz": 0.143}, "H8": {"Vzz_1e21_V_per_m2": 2.72, "asymmetry": 0.06, "isotope": "2H", "quadrupole_coupling_size_MHz": 0.188, "highest_NQR_line_MHz": 0.144}, "H9": {"Vzz_1e21_V_per_m2": 2.74, "asymmetry": 0.07, "isotope": "2H", "quadrupole_coupling_size_MHz": 0.19, "highest_NQR_line_MHz": 0.145}, "H10": {"Vzz_1e21_V_per_m2": 2.83, "asymmetry": 0.06, "isotope": "2H", "quadrupole_coupling_size_MHz": 0.196, "highest_NQR_line_MHz": 0.15}, "H11": {"Vzz_1e21_V_per_m2": 2.67, "asymmetry": 0.06, "isotope": "2H", "quadrupole_coupling_size_MHz": 0.185, "highest_NQR_line_MHz": 0.141}}}, "ground_state": {"method": "r²SCAN+rVV10", "program": "dft", "energy_above_hull_meV_per_atom": 298, "magnetic_order": "none"}, "notes_on_the_results": {"notes": ["By Löwdin's projections, N1's p orbital along the axis of Vzz holds 1.59 electrons, and the two across it 1.18 each on average; N2's p orbital along the axis of Vzz holds 1.13 electrons, and the two across it 1.05 each on average; N3's p orbital along the axis of Vzz holds 1.55 electrons, and the two across it 1.18 each on average. These counts move charge from anions to cations, so they compare only between sites with like neighbours, and to about 0.03 electron. In our tests such counts followed large changes of a gradient, but not always those of about 10%.", "Where the asymmetry is near 1, Vzz's sign and axis say little.", "The remaining notes are on the crystal's structure and ground state.", "Its volume ends 5% smaller than in the measured structure from which it began. The calculation leaves out thermal and zero-point expansion."]}, "run_times": {"this_property": ["r²SCAN+rVV10 single point with electric field gradients (76 atoms, 60 k-points): 52 s on 16 vCPUs (AMD EPYC).", "r²SCAN+rVV10 single point (76 atoms, 60 k-points): 84 s on 16 vCPUs (AMD EPYC).", "Together these used 36 vCPU-minutes."]}}